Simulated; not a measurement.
{"material": "amorphous Lu₀.₆Y₀.₄O₁.₅ on GaN", "family": "amorphous insulators on GaN and silicon carbide", "design": {"channel": "GaN", "host": "Lu", "guest": "Y", "share": 0.4, "nitrogen": 0}, "what": "one periodic stack of amorphous Lu₀.₆Y₀.₄O₁.₅ and GaN(0001), with two interfaces", "formula": "Ga120Lu24Y16H18N120O69", "method": "Quenched from the melt with the learned potential PET-MAD, and partly relaxed in r²SCAN with the channel's inner planes held. The barriers use this stack's line-up, HSE06 edges for the channel, and dielectric-dependent PBE0 edges for the vibrating glass. The channel is two mirrored halves, whose backs are capped with hydrogen and face each other across a gap.", "check_against_measurements": {"summary": "Barriers for holes were compared with 18 photoemission values from three groups, mostly of simple oxides on GaN. A change of insulator within one group's values was 0.63 eV off, against 1.03 eV for predicting no change, but among the metal oxides alone it was hardly better than predicting no change. Barriers for electrons failed the same check (1.6 eV off, no better than no change), and oxynitrides, the interface's own dipole and the other properties are unchecked.", "properties": {"barrier for holes": {"bar": "missed, with an error in a change of 0.63 eV, where 0.5 was allowed and predicting no change gives 1.03", "least_change_taken_as_resolved": "0.65 eV"}}, "failed": {"barrier for electrons": "an error in a change of 1.63 eV, against a bar of 0.50 and 1.60 for predicting no change"}}, "known_limit": "Against 12 measured cases on GaN and SiC, ten of this method's conduction edges were within about 0.8 eV, as often high as low. MgO's was about 3 eV too low, and that of an oxide of Al and Ti 1.5 eV too high. So a change in the barrier for electrons between insulators was no better than predicting none.", "caveats": ["By our own rule, a cell is partly crystallised if its cations' strongest Bragg peak is over half a perfect crystal's. Glassy ones have 0.15 to 0.4 of it, and some lie between.", "The hybrid's gaps of these glasses can miss those of real films by about 2 eV either way. Silica's is 9.9 eV against a measured 8.9 (Afanas'ev and Stesmans, 2000), and MgO's barriers on GaN are 2.3 eV for holes and 0.1 for electrons, against a measured 1.2 and 2.8 (Supardan and colleagues, 2019)."], "caution": "Some of these results are doubtful; see the notes after them.", "quench_ps": 13.8, "partly_crystallised": false, "strongest_bragg_peak_of_the_cations": 0.409, "barriers_ev": {"electrons": 2.066, "holes": 0.463}, "r2scan_gap_at_one_k_point_ev": 2.167, "largest_force_left_ev_angstrom": 0.312, "structure_from_learned_potential": {"lattice_angstrom": [[9.567, 5.524, 0.0], [-9.567, 5.524, 0.0], [0.0, 0.0, 45.485]], "sites_fractional": [["Ga", 0.9937, 0.4936, 0.6139], ["Ga", 0.1642, 0.8307, 0.6072], ["Ga", 0.9976, 0.997, 0.6197], ["Ga", 0.163, 0.3341, 0.617], ["Ga", 0.329, 0.6645, 0.6159], ["Ga", 0.328, 0.1642, 0.6185], ["Ga", 0.4947, 0.4961, 0.617], ["Ga", 0.6648, 0.8313, 0.6163], ["Ga", 0.4984, 0.9985, 0.6172], ["Ga", 0.6601, 0.3283, 0.6176], ["Ga", 0.83, 0.6639, 0.6178], ["Ga", 0.8288, 0.1641, 0.6159], ["N", 0.1627, 0.6632, 0.6012], ["N", 0.3313, 0.9996, 0.6026], ["N", 0.1618, 0.1637, 0.604], ["N", 0.3293, 0.4984, 0.6022], ["N", 0.4974, 0.8317, 0.6028], ["N", 0.4941, 0.3289, 0.6032], ["N", 0.6643, 0.6635, 0.6033], ["N", 0.833, 0.9961, 0.603], ["N", 0.6626, 0.1648, 0.6022], ["N", 0.8266, 0.4974, 0.6027], ["N", 0.9964, 0.8316, 0.6031], ["N", 0.9964, 0.3286, 0.6015], ["Ga", 0.1667, 0.6643, 0.558], ["Ga", 0.336, 0.0029, 0.5588], ["Ga", 0.1659, 0.1662, 0.5606], ["Ga", 0.3329, 0.4992, 0.5596], ["Ga", 0.5002, 0.8334, 0.5598], ["Ga", 0.4995, 0.333, 0.5602], ["Ga", 0.666, 0.666, 0.5601], ["Ga", 0.8336, 0.9996, 0.5601], ["Ga", 0.6667, 0.1671, 0.5597], ["Ga", 0.8315, 0.4994, 0.5598], ["Ga", 0.9969, 0.8335, 0.559], ["Ga", 0.9998, 0.3318, 0.5591], ["N", 0.0, 0.5, 0.5457], ["N", 0.1667, 0.8333, 0.5457], ["N", 0.0, 0.0, 0.5457], ["N", 0.1667, 0.3333, 0.5457], ["N", 0.3333, 0.6667, 0.5457], ["N", 0.3333, 0.1667, 0.5457], ["N", 0.5, 0.5, 0.5457], ["N", 0.6667, 0.8333, 0.5457], ["N", 0.5, 0.0, 0.5457], ["N", 0.6667, 0.3333, 0.5457], ["N", 0.8333, 0.6667, 0.5457], ["N", 0.8333, 0.1667, 0.5457], ["Ga", 0.0, 0.5, 0.5027], ["Ga", 0.1667, 0.8333, 0.5027], ["Ga", 0.0, 0.0, 0.5027], ["Ga", 0.1667, 0.3333, 0.5027], ["Ga", 0.3333, 0.6667, 0.5027], ["Ga", 0.3333, 0.1667, 0.5027], ["Ga", 0.5, 0.5, 0.5027], ["Ga", 0.6667, 0.8333, 0.5027], ["Ga", 0.5, 0.0, 0.5027], ["Ga", 0.6667, 0.3333, 0.5027], ["Ga", 0.8333, 0.6667, 0.5027], ["Ga", 0.8333, 0.1667, 0.5027], ["N", 0.1667, 0.6667, 0.4886], ["N", 0.3333, 1.0, 0.4886], ["N", 0.1667, 0.1667, 0.4886], ["N", 0.3333, 0.5, 0.4886], ["N", 0.5, 0.8333, 0.4886], ["N", 0.5, 0.3333, 0.4886], ["N", 0.6667, 0.6667, 0.4886], ["N", 0.8333, 1.0, 0.4886], ["N", 0.6667, 0.1667, 0.4886], ["N", 0.8333, 0.5, 0.4886], ["N", 0.0, 0.8333, 0.4886], ["N", 1.0, 0.3333, 0.4886], ["Ga", 0.1667, 0.6667, 0.4456], ["Ga", 0.3333, 1.0, 0.4456], ["Ga", 0.1667, 0.1667, 0.4456], ["Ga", 0.3333, 0.5, 0.4456], ["Ga", 0.5, 0.8333, 0.4456], ["Ga", 0.5, 0.3333, 0.4456], ["Ga", 0.6667, 0.6667, 0.4456], ["Ga", 0.8333, 1.0, 0.4456], ["Ga", 0.6667, 0.1667, 0.4456], ["Ga", 0.8333, 0.5, 0.4456], ["Ga", 0.0, 0.8333, 0.4456], ["Ga", 1.0, 0.3333, 0.4456], ["N", 0.0, 0.5, 0.4315], ["N", 0.1667, 0.8333, 0.4315], ["N", 0.0, 0.0, 0.4315], ["N", 0.1667, 0.3333, 0.4315], ["N", 0.3333, 0.6667, 0.4315], ["N", 0.3333, 0.1667, 0.4315], ["N", 0.5, 0.5, 0.4315], ["N", 0.6667, 0.8333, 0.4315], ["N", 0.5, 0.0, 0.4315], ["N", 0.6667, 0.3333, 0.4315], ["N", 0.8333, 0.6667, 0.4315], ["N", 0.8333, 0.1667, 0.4315], ["Ga", 0.0, 0.5, 0.3885], ["Ga", 0.1667, 0.8333, 0.3885], ["Ga", 0.0, 0.0, 0.3885], ["Ga", 0.1667, 0.3333, 0.3885], ["Ga", 0.3333, 0.6667, 0.3885], ["Ga", 0.3333, 0.1667, 0.3885], ["Ga", 0.5, 0.5, 0.3885], ["Ga", 0.6667, 0.8333, 0.3885], ["Ga", 0.5, 0.0, 0.3885], ["Ga", 0.6667, 0.3333, 0.3885], ["Ga", 0.8333, 0.6667, 0.3885], ["Ga", 0.8333, 0.1667, 0.3885], ["N", 0.1667, 0.6667, 0.3744], ["N", 0.3333, 1.0, 0.3744], ["N", 0.1667, 0.1667, 0.3744], ["N", 0.3333, 0.5, 0.3744], ["N", 0.5, 0.8333, 0.3744], ["N", 0.5, 0.3333, 0.3744], ["N", 0.6667, 0.6667, 0.3744], ["N", 0.8333, 1.0, 0.3744], ["N", 0.6667, 0.1667, 0.3744], ["N", 0.8333, 0.5, 0.3744], ["N", 0.0, 0.8333, 0.3744], ["N", 1.0, 0.3333, 0.3744], ["H", 0.3333, 1.0, 0.352], ["H", 0.1667, 0.1667, 0.352], ["H", 0.3333, 0.5, 0.352], ["H", 0.5, 0.8333, 0.352], ["H", 0.6667, 0.6667, 0.352], ["H", 0.6667, 0.1667, 0.352], ["H", 0.8333, 0.5, 0.352], ["H", 0.0, 0.8333, 0.352], ["H", 1.0, 0.3333, 0.352], ["Ga", 0.0, 0.5053, 0.0097], ["Ga", 0.1724, 0.8368, 0.0013], ["Ga", 0.0085, 0.0068, 0.9982], ["Ga", 0.1679, 0.3341, 0.0005], ["Ga", 0.3388, 0.6708, 0.9982], ["Ga", 0.3401, 0.1706, 0.9973], ["Ga", 0.5088, 0.5058, 0.9972], ["Ga", 0.6704, 0.8364, 0.9974], ["Ga", 0.5015, 0.0016, 0.9984], ["Ga", 0.67, 0.3403, 0.9996], ["Ga", 0.8401, 0.6744, 0.0018], ["Ga", 0.833, 0.1682, 0.0088], ["N", 0.1717, 0.6672, 0.015], ["N", 0.3387, 0.0049, 0.0141], ["N", 0.1719, 0.1706, 0.0137], ["N", 0.337, 0.5027, 0.0124], ["N", 0.5034, 0.8361, 0.0132], ["N", 0.5034, 0.3382, 0.0135], ["N", 0.6715, 0.6733, 0.0141], ["N", 0.8388, 0.0035, 0.0135], ["N", 0.6671, 0.1701, 0.0142], ["N", 0.8337, 0.5032, 0.0163], ["N", 0.0076, 0.8423, 0.0148], ["N", 0.0008, 0.3367, 0.0155], ["Ga", 0.1704, 0.6695, 0.0584], ["Ga", 0.3346, 0.0019, 0.0567], ["Ga", 0.1679, 0.1662, 0.0565], ["Ga", 0.3352, 0.5011, 0.056], ["Ga", 0.5009, 0.834, 0.0562], ["Ga", 0.4992, 0.334, 0.0562], ["Ga", 0.6662, 0.667, 0.0566], ["Ga", 0.8339, 0.997, 0.0575], ["Ga", 0.6637, 0.1667, 0.0578], ["Ga", 0.8307, 0.5001, 0.0589], ["Ga", 0.0013, 0.835, 0.0572], ["Ga", 0.002, 0.3336, 0.0595], ["N", 0.0, 0.5, 0.0712], ["N", 0.1667, 0.8333, 0.0712], ["N", 0.0, 0.0, 0.0712], ["N", 0.1667, 0.3333, 0.0712], ["N", 0.3333, 0.6667, 0.0712], ["N", 0.3333, 0.1667, 0.0712], ["N", 0.5, 0.5, 0.0712], ["N", 0.6667, 0.8333, 0.0712], ["N", 0.5, 0.0, 0.0712], ["N", 0.6667, 0.3333, 0.0712], ["N", 0.8333, 0.6667, 0.0712], ["N", 0.8333, 0.1667, 0.0712], ["Ga", 0.0, 0.5, 0.1142], ["Ga", 0.1667, 0.8333, 0.1142], ["Ga", 0.0, 0.0, 0.1142], ["Ga", 0.1667, 0.3333, 0.1142], ["Ga", 0.3333, 0.6667, 0.1142], ["Ga", 0.3333, 0.1667, 0.1142], ["Ga", 0.5, 0.5, 0.1142], ["Ga", 0.6667, 0.8333, 0.1142], ["Ga", 0.5, 0.0, 0.1142], ["Ga", 0.6667, 0.3333, 0.1142], ["Ga", 0.8333, 0.6667, 0.1142], ["Ga", 0.8333, 0.1667, 0.1142], ["N", 0.1667, 0.6667, 0.1283], ["N", 0.3333, 1.0, 0.1283], ["N", 0.1667, 0.1667, 0.1283], ["N", 0.3333, 0.5, 0.1283], ["N", 0.5, 0.8333, 0.1283], ["N", 0.5, 0.3333, 0.1283], ["N", 0.6667, 0.6667, 0.1283], ["N", 0.8333, 1.0, 0.1283], ["N", 0.6667, 0.1667, 0.1283], ["N", 0.8333, 0.5, 0.1283], ["N", 0.0, 0.8333, 0.1283], ["N", 1.0, 0.3333, 0.1283], ["Ga", 0.1667, 0.6667, 0.1713], ["Ga", 0.3333, 1.0, 0.1713], ["Ga", 0.1667, 0.1667, 0.1713], ["Ga", 0.3333, 0.5, 0.1713], ["Ga", 0.5, 0.8333, 0.1713], ["Ga", 0.5, 0.3333, 0.1713], ["Ga", 0.6667, 0.6667, 0.1713], ["Ga", 0.8333, 1.0, 0.1713], ["Ga", 0.6667, 0.1667, 0.1713], ["Ga", 0.8333, 0.5, 0.1713], ["Ga", 0.0, 0.8333, 0.1713], ["Ga", 1.0, 0.3333, 0.1713], ["N", 0.0, 0.5, 0.1854], ["N", 0.1667, 0.8333, 0.1854], ["N", 0.0, 0.0, 0.1854], ["N", 0.1667, 0.3333, 0.1854], ["N", 0.3333, 0.6667, 0.1854], ["N", 0.3333, 0.1667, 0.1854], ["N", 0.5, 0.5, 0.1854], ["N", 0.6667, 0.8333, 0.1854], ["N", 0.5, 0.0, 0.1854], ["N", 0.6667, 0.3333, 0.1854], ["N", 0.8333, 0.6667, 0.1854], ["N", 0.8333, 0.1667, 0.1854], ["Ga", 0.0, 0.5, 0.2284], ["Ga", 0.1667, 0.8333, 0.2284], ["Ga", 0.0, 0.0, 0.2284], ["Ga", 0.1667, 0.3333, 0.2284], ["Ga", 0.3333, 0.6667, 0.2284], ["Ga", 0.3333, 0.1667, 0.2284], ["Ga", 0.5, 0.5, 0.2284], ["Ga", 0.6667, 0.8333, 0.2284], ["Ga", 0.5, 0.0, 0.2284], ["Ga", 0.6667, 0.3333, 0.2284], ["Ga", 0.8333, 0.6667, 0.2284], ["Ga", 0.8333, 0.1667, 0.2284], ["N", 0.1667, 0.6667, 0.2425], ["N", 0.3333, 1.0, 0.2425], ["N", 0.1667, 0.1667, 0.2425], ["N", 0.3333, 0.5, 0.2425], ["N", 0.5, 0.8333, 0.2425], ["N", 0.5, 0.3333, 0.2425], ["N", 0.6667, 0.6667, 0.2425], ["N", 0.8333, 1.0, 0.2425], ["N", 0.6667, 0.1667, 0.2425], ["N", 0.8333, 0.5, 0.2425], ["N", 0.0, 0.8333, 0.2425], ["N", 1.0, 0.3333, 0.2425], ["H", 0.3333, 1.0, 0.2649], ["H", 0.1667, 0.1667, 0.2649], ["H", 0.3333, 0.5, 0.2649], ["H", 0.5, 0.8333, 0.2649], ["H", 0.6667, 0.6667, 0.2649], ["H", 0.6667, 0.1667, 0.2649], ["H", 0.8333, 0.5, 0.2649], ["H", 0.0, 0.8333, 0.2649], ["H", 1.0, 0.3333, 0.2649], ["O", 0.7914, 0.6045, 0.7751], ["Y", 0.9833, 0.6546, 0.751], ["Y", 0.1533, 0.4908, 0.9347], ["Y", 0.3742, 0.3709, 0.8059], ["Lu", 0.8028, 0.8017, 0.6887], ["Lu", 0.6817, 0.7641, 0.8012], ["O", 0.3334, 0.674, 0.9572], ["Lu", 0.5209, 0.1611, 0.8115], ["O", 0.1838, 0.8759, 0.9058], ["O", 0.6888, 0.1556, 0.8441], ["O", 0.6755, 0.1557, 0.7812], ["Lu", 0.1435, 0.5326, 0.685], ["Y", 0.5218, 0.6892, 0.9277], ["O", 0.0434, 0.9639, 0.8569], ["O", 0.7485, 0.6778, 0.8358], ["O", 0.6568, 0.8227, 0.6576], ["O", 0.4606, 0.0387, 0.8982], ["O", 0.2194, 0.4032, 0.7848], ["O", 0.475, 0.4943, 0.657], ["O", 0.3441, 0.1772, 0.9575], ["Lu", 0.527, 0.9672, 0.7507], ["O", 0.5429, 0.5376, 0.9579], ["O", 0.3635, 0.7592, 0.7657], ["O", 0.1401, 0.1978, 0.7161], ["O", 0.3057, 0.511, 0.7132], ["O", 0.3111, 0.6617, 0.656], ["O", 0.4945, 0.0045, 0.6571], ["O", 0.3221, 0.417, 0.851], ["O", 0.6411, 0.8891, 0.8296], ["O", 0.963, 0.8354, 0.7214], ["Lu", 0.1243, 0.3498, 0.7443], ["O", 0.6587, 0.8731, 0.7629], ["O", 0.6539, 0.3273, 0.6582], ["Lu", 0.3427, 0.8673, 0.93], ["O", 0.5101, 0.0142, 0.9585], ["O", 0.6191, 0.6409, 0.7136], ["Lu", 0.2775, 0.0153, 0.872], ["O", 0.0846, 0.7816, 0.7924], ["O", 0.8179, 0.1443, 0.6555], ["O", 0.0353, 0.1472, 0.9036], ["O", 0.0137, 0.0143, 0.9574], ["O", 0.7767, 0.1902, 0.9145], ["O", 0.8862, 0.9461, 0.7985], ["Lu", 0.6521, 0.9965, 0.6835], ["Y", 0.8467, 0.3313, 0.8733], ["Y", 0.9245, 0.9975, 0.7503], ["O", 0.6944, 0.3598, 0.9605], ["O", 0.3901, 0.0135, 0.7774], ["Y", 0.5649, 0.9545, 0.8683], ["O", 0.671, 0.3711, 0.8969], ["O", 0.849, 0.6761, 0.6587], ["O", 0.0716, 0.6684, 0.7023], ["O", 0.3905, 0.9662, 0.8388], ["O", 0.3144, 0.9985, 0.7129], ["O", 0.266, 0.1507, 0.8275], ["Lu", 0.0822, 0.9632, 0.8091], ["O", 0.4572, 0.2964, 0.7157], ["O", 0.9898, 0.4853, 0.6534], ["Lu", 0.5976, 0.1953, 0.929], ["O", 0.9801, 0.3399, 0.7086], ["Y", 0.4975, 0.4013, 0.875], ["Lu", 0.2691, 0.562, 0.8708], ["O", 0.1567, 0.3374, 0.6578], ["Lu", 0.4685, 0.6718, 0.7462], ["Lu", 0.3244, 0.1272, 0.7493], ["Y", 0.8176, 0.8055, 0.8738], ["Lu", 0.2201, 0.2327, 0.9318], ["Lu", 0.9852, 0.1675, 0.682], ["O", 0.683, 0.8589, 0.9578], ["O", 0.8851, 0.7213, 0.9065], ["Lu", 0.7981, 0.094, 0.8101], ["O", 0.8259, 0.9944, 0.7067], ["O", 0.5035, 0.8258, 0.7108], ["Lu", 0.0324, 0.8434, 0.9379], ["O", 0.18, 0.8141, 0.9622], ["O", 0.6364, 0.1317, 0.7164], ["Y", 0.6114, 0.4745, 0.7455], ["O", 0.3107, 0.2079, 0.8906], ["O", 0.304, 0.4593, 0.914], ["O", 0.1176, 0.3169, 0.9615], ["O", 0.9974, 0.9795, 0.6609], ["Y", 0.7215, 0.5414, 0.9314], ["O", 0.7079, 0.9013, 0.8962], ["O", 0.4825, 0.2936, 0.7759], ["Y", 0.8363, 0.4929, 0.6801], ["Lu", 0.8164, 0.286, 0.7442], ["Y", 0.2845, 0.8045, 0.8038], ["Lu", 0.0656, 0.4364, 0.8092], ["Y", 0.1275, 0.8856, 0.6892], ["O", 0.986, 0.2419, 0.836], ["Lu", 0.4756, 0.6627, 0.68], ["O", 0.1347, 0.0715, 0.7687], ["O", 0.7892, 0.4577, 0.7269], ["O", 0.6068, 0.6019, 0.8966], ["Y", 0.8416, 0.0455, 0.9294], ["O", 0.3192, 0.1512, 0.6591], ["O", 0.2254, 0.6162, 0.8297], ["Lu", 0.1293, 0.1931, 0.861], ["O", 0.5679, 0.3668, 0.8321], ["O", 0.0681, 0.4727, 0.8913], ["O", 0.9029, 0.4555, 0.8324], ["O", 0.3961, 0.7501, 0.8962], ["Lu", 0.7709, 0.5221, 0.8174], ["O", 0.8764, 0.6738, 0.9636], ["O", 0.9292, 0.1896, 0.7648], ["Lu", 0.4919, 0.1601, 0.6855], ["O", 0.5233, 0.5704, 0.7795], ["O", 0.0066, 0.4721, 0.7652], ["Y", 0.3217, 0.326, 0.6855]]}, "structure_after_r2scan": {"lattice_angstrom": [[9.567, 5.524, 0.0], [-9.567, 5.524, 0.0], [0.0, 0.0, 45.485]], "sites_fractional": [["Ga", 0.9952, 0.4917, 0.6146], ["Ga", 0.1651, 0.829, 0.6075], ["Ga", 0.9995, 0.9972, 0.6194], ["Ga", 0.164, 0.3326, 0.617], ["Ga", 0.333, 0.6632, 0.6175], ["Ga", 0.3294, 0.1613, 0.6186], ["Ga", 0.4947, 0.4931, 0.6174], ["Ga", 0.6654, 0.8282, 0.6173], ["Ga", 0.4996, 0.9969, 0.6178], ["Ga", 0.6626, 0.3283, 0.6177], ["Ga", 0.8333, 0.6634, 0.6173], ["Ga", 0.8271, 0.1606, 0.6164], ["N", 0.1654, 0.6617, 0.602], ["N", 0.3328, 0.9975, 0.6026], ["N", 0.1647, 0.1635, 0.6038], ["N", 0.3304, 0.4973, 0.6023], ["N", 0.4994, 0.8305, 0.6032], ["N", 0.4955, 0.3268, 0.6032], ["N", 0.665, 0.6609, 0.6035], ["N", 0.8327, 0.9937, 0.6031], ["N", 0.6628, 0.1637, 0.6024], ["N", 0.8293, 0.4964, 0.6025], ["N", 0.9984, 0.8318, 0.6024], ["N", 0.9958, 0.3257, 0.6018], ["Ga", 0.1671, 0.6639, 0.5587], ["Ga", 0.3362, 0.0028, 0.5591], ["Ga", 0.1664, 0.1663, 0.5607], ["Ga", 0.333, 0.4993, 0.56], ["Ga", 0.5004, 0.8333, 0.5603], ["Ga", 0.4997, 0.3328, 0.5605], ["Ga", 0.6658, 0.6658, 0.5604], ["Ga", 0.8333, 0.9992, 0.5604], ["Ga", 0.6666, 0.1669, 0.56], ["Ga", 0.8318, 0.4992, 0.5599], ["Ga", 0.9972, 0.8337, 0.559], ["Ga", 0.9996, 0.3313, 0.5595], ["N", 0.0, 0.5, 0.5457], ["N", 0.1667, 0.8333, 0.5457], ["N", 0.0, 0.0, 0.5457], ["N", 0.1667, 0.3333, 0.5457], ["N", 0.3333, 0.6667, 0.5457], ["N", 0.3333, 0.1667, 0.5457], ["N", 0.5, 0.5, 0.5457], ["N", 0.6667, 0.8333, 0.5457], ["N", 0.5, 0.0, 0.5457], ["N", 0.6667, 0.3333, 0.5457], ["N", 0.8333, 0.6667, 0.5457], ["N", 0.8333, 0.1667, 0.5457], ["Ga", 0.0, 0.5, 0.5027], ["Ga", 0.1667, 0.8333, 0.5027], ["Ga", 0.0, 0.0, 0.5027], ["Ga", 0.1667, 0.3333, 0.5027], ["Ga", 0.3333, 0.6667, 0.5027], ["Ga", 0.3333, 0.1667, 0.5027], ["Ga", 0.5, 0.5, 0.5027], ["Ga", 0.6667, 0.8333, 0.5027], ["Ga", 0.5, 0.0, 0.5027], ["Ga", 0.6667, 0.3333, 0.5027], ["Ga", 0.8333, 0.6667, 0.5027], ["Ga", 0.8333, 0.1667, 0.5027], ["N", 0.1667, 0.6667, 0.4886], ["N", 0.3333, 1.0, 0.4886], ["N", 0.1667, 0.1667, 0.4886], ["N", 0.3333, 0.5, 0.4886], ["N", 0.5, 0.8333, 0.4886], ["N", 0.5, 0.3333, 0.4886], ["N", 0.6667, 0.6667, 0.4886], ["N", 0.8333, 1.0, 0.4886], ["N", 0.6667, 0.1667, 0.4886], ["N", 0.8333, 0.5, 0.4886], ["N", 0.0, 0.8333, 0.4886], ["N", 1.0, 0.3333, 0.4886], ["Ga", 0.1667, 0.6667, 0.4456], ["Ga", 0.3333, 1.0, 0.4456], ["Ga", 0.1667, 0.1667, 0.4456], ["Ga", 0.3333, 0.5, 0.4456], ["Ga", 0.5, 0.8333, 0.4456], ["Ga", 0.5, 0.3333, 0.4456], ["Ga", 0.6667, 0.6667, 0.4456], ["Ga", 0.8333, 1.0, 0.4456], ["Ga", 0.6667, 0.1667, 0.4456], ["Ga", 0.8333, 0.5, 0.4456], ["Ga", 0.0, 0.8333, 0.4456], ["Ga", 1.0, 0.3333, 0.4456], ["N", 0.0, 0.5, 0.4315], ["N", 0.1667, 0.8333, 0.4315], ["N", 0.0, 0.0, 0.4315], ["N", 0.1667, 0.3333, 0.4315], ["N", 0.3333, 0.6667, 0.4315], ["N", 0.3333, 0.1667, 0.4315], ["N", 0.5, 0.5, 0.4315], ["N", 0.6667, 0.8333, 0.4315], ["N", 0.5, 0.0, 0.4315], ["N", 0.6667, 0.3333, 0.4315], ["N", 0.8333, 0.6667, 0.4315], ["N", 0.8333, 0.1667, 0.4315], ["Ga", 0.0, 0.5, 0.3885], ["Ga", 0.1667, 0.8333, 0.3885], ["Ga", 0.0, 0.0, 0.3885], ["Ga", 0.1667, 0.3333, 0.3885], ["Ga", 0.3333, 0.6667, 0.3885], ["Ga", 0.3333, 0.1667, 0.3885], ["Ga", 0.5, 0.5, 0.3885], ["Ga", 0.6667, 0.8333, 0.3885], ["Ga", 0.5, 0.0, 0.3885], ["Ga", 0.6667, 0.3333, 0.3885], ["Ga", 0.8333, 0.6667, 0.3885], ["Ga", 0.8333, 0.1667, 0.3885], ["N", 0.1667, 0.6667, 0.3744], ["N", 0.3333, 1.0, 0.3744], ["N", 0.1667, 0.1667, 0.3744], ["N", 0.3333, 0.5, 0.3744], ["N", 0.5, 0.8333, 0.3744], ["N", 0.5, 0.3333, 0.3744], ["N", 0.6667, 0.6667, 0.3744], ["N", 0.8333, 1.0, 0.3744], ["N", 0.6667, 0.1667, 0.3744], ["N", 0.8333, 0.5, 0.3744], ["N", 0.0, 0.8333, 0.3744], ["N", 1.0, 0.3333, 0.3744], ["H", 0.3333, 1.0, 0.352], ["H", 0.1667, 0.1667, 0.352], ["H", 0.3333, 0.5, 0.352], ["H", 0.5, 0.8333, 0.352], ["H", 0.6667, 0.6667, 0.352], ["H", 0.6667, 0.1667, 0.352], ["H", 0.8333, 0.5, 0.352], ["H", 0.0, 0.8333, 0.352], ["H", 1.0, 0.3333, 0.352], ["Ga", 0.0, 0.5064, 0.0089], ["Ga", 0.1724, 0.838, 0.0003], ["Ga", 0.0085, 0.0072, 0.9982], ["Ga", 0.1689, 0.3351, 0.0001], ["Ga", 0.3384, 0.6712, 0.9975], ["Ga", 0.34, 0.1718, 0.9973], ["Ga", 0.51, 0.5072, 0.9968], ["Ga", 0.6706, 0.8368, 0.9977], ["Ga", 0.5014, 0.0023, 0.998], ["Ga", 0.6702, 0.3417, 0.9991], ["Ga", 0.8415, 0.6748, 0.0006], ["Ga", 0.8339, 0.1696, 0.0081], ["N", 0.172, 0.6688, 0.0146], ["N", 0.3387, 0.0054, 0.0139], ["N", 0.1718, 0.1716, 0.0138], ["N", 0.338, 0.5039, 0.0122], ["N", 0.5028, 0.8364, 0.0131], ["N", 0.5041, 0.3395, 0.0135], ["N", 0.6735, 0.6739, 0.0139], ["N", 0.839, 0.0046, 0.0137], ["N", 0.6675, 0.1712, 0.0139], ["N", 0.834, 0.5043, 0.0161], ["N", 0.0078, 0.8423, 0.0146], ["N", 0.0019, 0.3382, 0.0154], ["Ga", 0.1705, 0.6698, 0.0578], ["Ga", 0.3344, 0.0019, 0.0563], ["Ga", 0.1679, 0.1664, 0.0563], ["Ga", 0.3355, 0.5013, 0.0557], ["Ga", 0.5006, 0.8339, 0.0559], ["Ga", 0.4993, 0.3343, 0.056], ["Ga", 0.6668, 0.6671, 0.0563], ["Ga", 0.834, 0.9973, 0.0572], ["Ga", 0.6637, 0.1668, 0.0574], ["Ga", 0.8307, 0.5004, 0.0584], ["Ga", 0.0012, 0.8348, 0.0568], ["Ga", 0.002, 0.3338, 0.059], ["N", 0.0, 0.5, 0.0712], ["N", 0.1667, 0.8333, 0.0712], ["N", 0.0, 0.0, 0.0712], ["N", 0.1667, 0.3333, 0.0712], ["N", 0.3333, 0.6667, 0.0712], ["N", 0.3333, 0.1667, 0.0712], ["N", 0.5, 0.5, 0.0712], ["N", 0.6667, 0.8333, 0.0712], ["N", 0.5, 0.0, 0.0712], ["N", 0.6667, 0.3333, 0.0712], ["N", 0.8333, 0.6667, 0.0712], ["N", 0.8333, 0.1667, 0.0712], ["Ga", 0.0, 0.5, 0.1142], ["Ga", 0.1667, 0.8333, 0.1142], ["Ga", 0.0, 0.0, 0.1142], ["Ga", 0.1667, 0.3333, 0.1142], ["Ga", 0.3333, 0.6667, 0.1142], ["Ga", 0.3333, 0.1667, 0.1142], ["Ga", 0.5, 0.5, 0.1142], ["Ga", 0.6667, 0.8333, 0.1142], ["Ga", 0.5, 0.0, 0.1142], ["Ga", 0.6667, 0.3333, 0.1142], ["Ga", 0.8333, 0.6667, 0.1142], ["Ga", 0.8333, 0.1667, 0.1142], ["N", 0.1667, 0.6667, 0.1283], ["N", 0.3333, 1.0, 0.1283], ["N", 0.1667, 0.1667, 0.1283], ["N", 0.3333, 0.5, 0.1283], ["N", 0.5, 0.8333, 0.1283], ["N", 0.5, 0.3333, 0.1283], ["N", 0.6667, 0.6667, 0.1283], ["N", 0.8333, 1.0, 0.1283], ["N", 0.6667, 0.1667, 0.1283], ["N", 0.8333, 0.5, 0.1283], ["N", 0.0, 0.8333, 0.1283], ["N", 1.0, 0.3333, 0.1283], ["Ga", 0.1667, 0.6667, 0.1713], ["Ga", 0.3333, 1.0, 0.1713], ["Ga", 0.1667, 0.1667, 0.1713], ["Ga", 0.3333, 0.5, 0.1713], ["Ga", 0.5, 0.8333, 0.1713], ["Ga", 0.5, 0.3333, 0.1713], ["Ga", 0.6667, 0.6667, 0.1713], ["Ga", 0.8333, 1.0, 0.1713], ["Ga", 0.6667, 0.1667, 0.1713], ["Ga", 0.8333, 0.5, 0.1713], ["Ga", 0.0, 0.8333, 0.1713], ["Ga", 1.0, 0.3333, 0.1713], ["N", 0.0, 0.5, 0.1854], ["N", 0.1667, 0.8333, 0.1854], ["N", 0.0, 0.0, 0.1854], ["N", 0.1667, 0.3333, 0.1854], ["N", 0.3333, 0.6667, 0.1854], ["N", 0.3333, 0.1667, 0.1854], ["N", 0.5, 0.5, 0.1854], ["N", 0.6667, 0.8333, 0.1854], ["N", 0.5, 0.0, 0.1854], ["N", 0.6667, 0.3333, 0.1854], ["N", 0.8333, 0.6667, 0.1854], ["N", 0.8333, 0.1667, 0.1854], ["Ga", 0.0, 0.5, 0.2284], ["Ga", 0.1667, 0.8333, 0.2284], ["Ga", 0.0, 0.0, 0.2284], ["Ga", 0.1667, 0.3333, 0.2284], ["Ga", 0.3333, 0.6667, 0.2284], ["Ga", 0.3333, 0.1667, 0.2284], ["Ga", 0.5, 0.5, 0.2284], ["Ga", 0.6667, 0.8333, 0.2284], ["Ga", 0.5, 0.0, 0.2284], ["Ga", 0.6667, 0.3333, 0.2284], ["Ga", 0.8333, 0.6667, 0.2284], ["Ga", 0.8333, 0.1667, 0.2284], ["N", 0.1667, 0.6667, 0.2425], ["N", 0.3333, 1.0, 0.2425], ["N", 0.1667, 0.1667, 0.2425], ["N", 0.3333, 0.5, 0.2425], ["N", 0.5, 0.8333, 0.2425], ["N", 0.5, 0.3333, 0.2425], ["N", 0.6667, 0.6667, 0.2425], ["N", 0.8333, 1.0, 0.2425], ["N", 0.6667, 0.1667, 0.2425], ["N", 0.8333, 0.5, 0.2425], ["N", 0.0, 0.8333, 0.2425], ["N", 1.0, 0.3333, 0.2425], ["H", 0.3333, 1.0, 0.2649], ["H", 0.1667, 0.1667, 0.2649], ["H", 0.3333, 0.5, 0.2649], ["H", 0.5, 0.8333, 0.2649], ["H", 0.6667, 0.6667, 0.2649], ["H", 0.6667, 0.1667, 0.2649], ["H", 0.8333, 0.5, 0.2649], ["H", 0.0, 0.8333, 0.2649], ["H", 1.0, 0.3333, 0.2649], ["O", 0.7978, 0.6128, 0.774], ["Y", 0.9971, 0.6529, 0.7515], ["Y", 0.1489, 0.4889, 0.9337], ["Y", 0.3625, 0.3513, 0.8035], ["Lu", 0.8207, 0.8062, 0.6874], ["Lu", 0.6851, 0.7506, 0.7988], ["O", 0.3297, 0.673, 0.9566], ["Lu", 0.5307, 0.1544, 0.8112], ["O", 0.1878, 0.8833, 0.904], ["O", 0.6975, 0.149, 0.8434], ["O", 0.6769, 0.1454, 0.7805], ["Lu", 0.1499, 0.5295, 0.6853], ["Y", 0.522, 0.6925, 0.9273], ["O", 0.0109, 0.9644, 0.8526], ["O", 0.728, 0.6503, 0.8357], ["O", 0.6571, 0.8117, 0.6583], ["O", 0.4715, 0.041, 0.8976], ["O", 0.2436, 0.4431, 0.7809], ["O", 0.4677, 0.4778, 0.6569], ["O", 0.3447, 0.1827, 0.9579], ["Lu", 0.5022, 0.9501, 0.7493], ["O", 0.5442, 0.5407, 0.9577], ["O", 0.2924, 0.7386, 0.7605], ["O", 0.1331, 0.1809, 0.7153], ["O", 0.3054, 0.4951, 0.7137], ["O", 0.3235, 0.656, 0.6574], ["O", 0.4929, 0.9997, 0.6576], ["O", 0.3212, 0.4126, 0.8483], ["O", 0.682, 0.8847, 0.8343], ["O", 0.9869, 0.8459, 0.7204], ["Lu", 0.1224, 0.3356, 0.7446], ["O", 0.5794, 0.8361, 0.773], ["O", 0.6614, 0.331, 0.6582], ["Lu", 0.3433, 0.8683, 0.9292], ["O", 0.51, 0.0162, 0.9582], ["O", 0.6494, 0.6367, 0.7096], ["Lu", 0.3003, 0.027, 0.8718], ["O", 0.0818, 0.7932, 0.7925], ["O", 0.8055, 0.1312, 0.6557], ["O", 0.0376, 0.1427, 0.9039], ["O", 0.0121, 0.0144, 0.9577], ["O", 0.7878, 0.197, 0.9158], ["O", 0.8834, 0.9344, 0.7905], ["Lu", 0.6419, 0.9762, 0.6848], ["Y", 0.8421, 0.3309, 0.8733], ["Y", 0.9608, 0.009, 0.7465], ["O", 0.6976, 0.3645, 0.9601], ["O", 0.3854, 0.0106, 0.7782], ["Y", 0.5693, 0.9475, 0.8672], ["O", 0.6761, 0.3741, 0.8963], ["O", 0.8652, 0.6798, 0.6574], ["O", 0.077, 0.6658, 0.7016], ["O", 0.4023, 0.9618, 0.8385], ["O", 0.3289, 0.9983, 0.7141], ["O", 0.2672, 0.1389, 0.8306], ["Lu", 0.0804, 0.9722, 0.8088], ["O", 0.4583, 0.2949, 0.7151], ["O", 0.9934, 0.4818, 0.6539], ["Lu", 0.6061, 0.1986, 0.9288], ["O", 0.9862, 0.3382, 0.709], ["Y", 0.5015, 0.405, 0.8723], ["Lu", 0.2699, 0.558, 0.8701], ["O", 0.1525, 0.33, 0.6575], ["Lu", 0.408, 0.6388, 0.7547], ["Lu", 0.3365, 0.1338, 0.7496], ["Y", 0.7967, 0.8025, 0.8705], ["Lu", 0.2249, 0.2382, 0.9308], ["Lu", 0.9771, 0.1662, 0.6815], ["O", 0.6828, 0.8598, 0.9583], ["O", 0.876, 0.7353, 0.9061], ["Lu", 0.8038, 0.0837, 0.8086], ["O", 0.8263, 0.9885, 0.7076], ["O", 0.4992, 0.8062, 0.7137], ["Lu", 0.0323, 0.8491, 0.936], ["O", 0.1811, 0.8205, 0.9612], ["O", 0.6339, 0.1205, 0.7161], ["Y", 0.6185, 0.4802, 0.7442], ["O", 0.3192, 0.2144, 0.8906], ["O", 0.2999, 0.4582, 0.9132], ["O", 0.1193, 0.32, 0.9613], ["O", 0.0011, 0.9847, 0.66], ["Y", 0.7213, 0.5466, 0.9302], ["O", 0.6956, 0.895, 0.8983], ["O", 0.4975, 0.293, 0.7754], ["Y", 0.8431, 0.4973, 0.6809], ["Lu", 0.8121, 0.2755, 0.7444], ["Y", 0.2748, 0.8045, 0.804], ["Lu", 0.0659, 0.4366, 0.8093], ["Y", 0.1485, 0.8866, 0.689], ["O", 0.9976, 0.2371, 0.8315], ["Lu", 0.4857, 0.6462, 0.6845], ["O", 0.169, 0.1324, 0.7726], ["O", 0.7931, 0.4523, 0.727], ["O", 0.5988, 0.5992, 0.8959], ["Y", 0.8423, 0.0416, 0.9293], ["O", 0.3205, 0.1393, 0.6591], ["O", 0.2252, 0.6184, 0.8295], ["Lu", 0.1258, 0.1878, 0.8609], ["O", 0.5651, 0.3501, 0.8312], ["O", 0.0663, 0.4661, 0.8896], ["O", 0.9027, 0.4535, 0.8324], ["O", 0.3917, 0.7468, 0.8955], ["Lu", 0.7643, 0.5089, 0.8149], ["O", 0.8822, 0.6734, 0.9625], ["O", 0.9298, 0.1809, 0.7633], ["Lu", 0.5041, 0.1646, 0.6857], ["O", 0.5215, 0.5556, 0.7789], ["O", 0.9929, 0.4606, 0.767], ["Y", 0.3135, 0.31, 0.6849]]}, "definitions": "The barrier for holes is the channel's valence edge less the insulator's, and that for electrons is the insulator's conduction edge less the channel's. By our own rule, the glass's valence edge passes over one filled level for every 20 anions, which in oxides usually puts it 0.2 to 0.7 eV under the highest, and with nitrogen can put it further. Its conduction edge passes over up to as many empty levels that are spread over fewer than ten atoms.", "notes_on_the_results": {"caveats": ["Half or more of this design's stacks partly crystallised, so its mean barriers aren't those of a wholly amorphous insulator."]}, "run_times": ["r²SCAN and HSE06 on the channel's crystal (4 atoms): 11 s on 16 vCPUs (Intel Xeon).", "melt, quench and vibrations of the glass with PET-MAD, 6 runs (100 atoms): 1,246 to 2,812 s each on 4 vCPUs (AMD EPYC).", "r²SCAN relaxation of the glass in the DFT code, 6 runs (100 atoms): 221 to 1,727 s each on 16 vCPUs (AMD EPYC, Intel Xeon).", "levels of the glass in the DFT code, once with HSE06 and twice with dielectric-dependent PBE0, 6 runs (100 atoms): 574 to 1,264 s each on 16 vCPUs (Intel Xeon).", "melt and quench of the insulator on the channel with PET-MAD, 10 runs (277 atoms): 1,015 to 1,578 s each on 16 vCPUs (AMD EPYC).", "r²SCAN relaxation of the stack in the DFT code, 10 runs (367 atoms): 372 to 1,141 s each on 16 vCPUs (Intel Xeon)."]}